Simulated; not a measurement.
{"step": "CoCl2* + H* → CoCl* + HCl*", "covered_by": "H*, 18 in the cell, or 15.4 a nm²", "face": "CoSi(100)", "about": "Part of a network of reactions for the thermal atomic layer deposition of CoSi on itself. The slab was cut from the crystal at rev-vdW-DF2's lattice (a = 4.419 Å), and is 7.5 Å thick, with its lowest 50% of atoms held and Co and Si outermost. In rev-vdW-DF2 it had the lowest surface energy, by only 1 to 3%, of 29 endings of 6 low-index faces that aren't polar, each in its smallest cell, at chemical potentials midway between those of the film's equilibria with its two neighbouring solids. In rev-vdW-DF2's tests of this slab with Cl, CO and an adatom, a finer k-mesh than the energies' moved an energy of adsorption by up to 0.008 eV (0.5%), a wider cell (where the site was the same) by 0.005 eV (0.3%), and more held layers by 0.01 eV (0.7%), where the percentages are of those energies' mean size. The clean slab has no moment in rev-vdW-DF2, but r²SCAN+rVV10 has a magnetic state that is 20 meV an atom lower, which isn't used.", "method": "Plane-wave PAW DFT in our DFT code. rev-vdW-DF2 made the structures and vibrations, from starts that learned potentials proposed, and r²SCAN+rVV10, optB88-vdW and RPBE are single points on those structures. optB88-vdW is close kin to rev-vdW-DF2, so their agreement shows little. RPBE has no dispersion, so it binds large fragments too weakly, to the slab and to each other. A star marks what is adsorbed. Energies are electronic, with no zero-point energy unless they say so. PET-MAD ran with D3 dispersion. The slab is Co48Si48, with its lowest 48 atoms held, in a cell of 1.17 nm² by 25 Å, with a dipole correction. Its k-mesh is 2×2 shifted for structures and 3×3 for energies, which are extrapolated from a Gaussian smearing of 0.2 eV. Each energy had a search for lower electronic states. rev-vdW-DF2's also tested for a magnet, and the other methods have spin only where it found one. In a bond or a structure the slab's atoms are marked (s) and the layer's (l), and z is from the slab's highest atom under the layer alone. Atoms count as bonded within 1.22 times the sum of their covalent radii plus 0.1 Å, and hollows of different stacking aren't told apart. Wavenumbers are with the slab held still, so by the reduced mass the stretch of a bond to one of its atoms is too low, by up to about half where that atom is much the lighter. The layer is held still too, so the stretch of a heavy atom's bond to one of its light atoms can be several times too low. The layer's copies are spectators, and whatever the equation names is added to them. Every structure has that same count, which stay whole on the slab but are arranged anew, and its energy is taken against the layer alone, as its own search arranged it, which needn't be the lowest way. What is added can squeeze the spectators into the rest of a small cell, which can cost more than on a wide face at this coverage. Only a metal atom that is added, bare or in a complex, may bond to spectators, and not if one of its ligands is their like. Any other bond to one counts as another species, and so as another step. Whether such a layer would form, or last at a process's temperature, isn't tested here. Each reactant and product is at its lowest found, in a cell of its own with the whole layer. But CoCl2* was sought by landing the free molecule, so a lower form may lie behind a barrier. A path may pass through such a form, and the values still count from the given one.", "the_layer_alone_in_rev-vdW-DF2": {"copies_by_their_bonds": {"H to 1 Co and 1 Si": 16, "H to 1 Co": 2}}, "search": "The learned potential PET-MAD began 18 scans and 40 guesses with the bonds half made, tried tops in 64 further arrangements of the spectators, and refined the lowest. DFT tried 2 of its lowest paths, and a lower one may exist. Moves between sites, of the spectators too, are taken to be faster than the step.", "known_errors": ["Against 15 barriers of small molecules on Ru, Rh, Ir and NiAl, derived from measurements (three are those of functionals that match molecular beams, one of them RPBE), the mean absolute error was 0.41 eV (46% of the mean size) in rev-vdW-DF2, 0.50 (55%) in r²SCAN+rVV10, 0.35 (39%) in optB88-vdW and 0.16 (18%) in RPBE. On average rev-vdW-DF2 put the 7 from the gas 0.56 eV (77%) too low, the 5 splittings on the surface 0.29 eV (31%) too low and the 3 recombinations 0.28 eV (22%) too high. In rev-vdW-DF2, 29 differences between them of over 0.2 eV (0.87 on average) were 58% off, and 86% had the right sign. So rev-vdW-DF2 missed our pass mark (0.2 eV and 25%, with differences under 50% off and 85% right in sign). RPBE met it. Trends between faces are barely tested. No measured case had a halogen, a precursor or a large ligand, or was on Mo or a silicide.", "In all 26 whole reactions that were checked against tabulated enthalpies (of metal halides, carbonyls and RuO₄), all four methods put the way from the gaseous precursor to the film too far uphill, by a mean 1.6 to 1.9 eV a molecule (47% to 57% of the mean size). Their spread doesn't show this error, and how it's shared among the steps is unknown.", "That check is of clean faces. Among spectators only two values were checked, water's binding among O on Ru and CO's barrier to burning among O on Rh (with 0.44 of a layer, against the measured 0.5), and the mean absolute error was 0.18 eV (20% of the mean size) in rev-vdW-DF2, 0.33 (37%) in r²SCAN+rVV10, 0.18 (21%) in optB88-vdW and 0.27 (30%) in RPBE. These are too few for a pass.", "A lower arrangement may exist. A fragment that is no step's reactant has seldom had such a start.", "Of 161 random states and tops on covered faces, a search twice as long from another seed found one lower by over 0.1 eV for 29 (18%), by 1.12 eV at most, and only a higher one for 25. It found one for 1 of the 2 that had none.", "In 14 random cases with no spin in the narrower cells, VASP's r²SCAN+rVV10 gave the saddles' heights over their two ends within 0.008 eV of this program's on average (1.0% of their mean size), and 0.04 eV at worst."], "outcome": "On the lowest proposed path DFT found no saddle, and its products relaxed straight back to the reactants. The path may rise further, so the barrier is a lower bound for it. The top is no stationary point: DFT relaxed it with its reacting coordinates held where PET-MAD's path was highest, and with springs on any other bond within the adsorbate that was about to part.", "top_above_the_reactants_eV": {"covered": {"r²SCAN+rVV10": 1.68, "optB88-vdW": 1.46, "RPBE": 1.06}, "clean": {"rev-vdW-DF2": 1.62, "r²SCAN+rVV10": 1.75, "optB88-vdW": 1.62, "RPBE": 1.41}}, "top_above_the_products_eV": {"covered": {"r²SCAN+rVV10": 0.87, "optB88-vdW": 0.95, "RPBE": 0.95}, "clean": {"rev-vdW-DF2": 0.22, "r²SCAN+rVV10": 0.16, "optB88-vdW": 0.23, "RPBE": 0.24}}, "reaction_energy_eV": {"covered": {"rev-vdW-DF2": 0.55, "r²SCAN+rVV10": 0.81, "optB88-vdW": 0.5, "RPBE": 0.11, "range": "0.70 eV, 142% of their mean size (0.31 eV without RPBE)", "signs": "agree"}, "clean": {"rev-vdW-DF2": 1.4, "r²SCAN+rVV10": 1.58, "optB88-vdW": 1.39, "RPBE": 1.17}}, "rates": {"about": "By transition-state theory, at kT/h over the highest in free energy of the top and the two sides, with no tunnelling, diffusion or count of equivalent paths. Where two fragments meet, a constant is per site, and is to be multiplied by both coverages. The adsorbate's atoms vibrate harmonically on a rigid slab, with imaginary modes and those under 50 cm⁻¹ raised to that, which understates the entropy of what is loosely bound. They leave out the layer's own vibrations and the entropy of its arrangements.", "°C": [200, 300, 400], "forward": {"rev-vdW-DF2_zero_point_change_to_the_top_eV": -0.01, "rev-vdW-DF2_prefactor_over_the_top_at_300_°C_per_s": "4.5e+13", "log10_rate_constant_per_s": {"rev-vdW-DF2": [-1.7, 1.1, 3.0], "r²SCAN+rVV10": [-4.2, -1.0, 1.2], "optB88-vdW": [-1.8, 0.9, 2.9], "RPBE": [2.4, 4.4, 5.8], "range": [6.6, 5.4, 4.6], "range_without_RPBE": [2.5, 2.1, 1.8]}}, "backward": {"rev-vdW-DF2_zero_point_change_to_the_top_eV": -0.01, "rev-vdW-DF2_prefactor_over_the_top_at_300_°C_per_s": "1.8e+12", "log10_rate_constant_per_s": {"rev-vdW-DF2": [2.9, 4.6, 5.7], "r²SCAN+rVV10": [3.1, 4.7, 5.9], "optB88-vdW": [2.2, 4.0, 5.3], "RPBE": [2.2, 4.0, 5.2], "range": [0.9, 0.7, 0.7], "range_without_RPBE": [0.9, 0.7, 0.6]}}}, "in_rev-vdW-DF2": {"apart": {"CoCl2*": "Co to 2 Co and 2 Si; Cl to 1 Co; Co to a spectator's H", "H*": "H to 2 Co and 1 Si", "CoCl*": "Co to 3 Co and 2 Si; Co to a spectator's H (×3)", "HCl*": "no bond to the slab"}, "along_the_path": {"before": {"eV_against_the_top_on_the_structures_mesh": -1.04, "parting_Co1–Cl2_Å": 2.19, "forming_Cl2–H4_Å": 2.39, "bonded": "Co to 2 Co and 2 Si; Cl to 1 Co; H to 1 Co"}, "top": {"eV_against_the_top_on_the_structures_mesh": 0.0, "parting_Co1–Cl2_Å": 4.01, "forming_Cl2–H4_Å": 1.32, "bonded": "Co to 3 Co and 2 Si; Cl to 1 Co"}}, "at_the_top": {"bonds_to_the_slab_Å": {"Co1–Si(s)": [2.16, 2.18], "Co1–Co(s)": [2.58, 2.6, 2.7], "Cl3–Co(s)": [2.4]}, "own_bonds_Å": {"Co1–Cl3": 2.16, "Cl2–H4": 1.32}, "bader_charge_e": -0.68, "bader_charges_e": {"Co1": -0.1, "Cl2": -0.34, "Cl3": -0.5, "H4": 0.26}, "work_function_eV": {"the_layer_alone": 4.63, "with_it": 5.11}, "moment_of_the_cell_μB": 1.07, "wavenumbers_cm-1": "25i 32 65 74 106 164 190 223 284 312 334 2455", "to_the_nearest_spectators_Å": ["H4–H(l) 2.02", "Cl3–H(l) 2.76", "Co1–H(l) 2.84"], "structure_Å": "Co1 0.00 0.00 1.02; Cl2 -2.49 -1.96 3.48; Cl3 1.72 0.43 2.26; H4 -1.89 -2.08 2.32; Co(s) -1.68 0.29 -0.93; Si(s) 0.50 -0.70 -0.96; Si(s) -0.11 1.87 -0.09; Co(s) -1.03 -2.22 -0.12; Co(s) 2.15 0.93 -0.05; H(l) -0.71 -3.23 1.15; H(l) 1.96 2.52 0.47; H(l) -2.54 1.07 0.34"}}, "notes": ["HCl* is bound differently on the clean face (Cl to 1 Co), so the two faces' values are of unlike states."], "doubts": ["Some of these results are doubtful; see the notes after them."], "notes_on_the_results": {"doubts": ["CoCl* has a moment, but r²SCAN+rVV10 would make the whole slab a magnet. So that method ran without spin, and its energy includes rev-vdW-DF2's change with spin, of -0.00 eV.", "CoCl* had the program's warning on its electronic state: cancelled moments.", "CoCl* on the clean face has a moment, but r²SCAN+rVV10 would make the whole slab a magnet. So that method ran without spin, and its energy includes rev-vdW-DF2's change with spin, of -0.07 eV.", "The top has a moment, but r²SCAN+rVV10 would make the whole slab a magnet. So that method ran without spin, and its energy includes rev-vdW-DF2's change with spin, of -0.03 eV.", "The clean face's top has a moment, but r²SCAN+rVV10 would make the whole slab a magnet. So that method ran without spin, and its energy includes rev-vdW-DF2's change with spin, of -0.03 eV."]}, "run_times": ["a search for a fragment's layers with the learned potential PET-MAD (124 atoms): 2,853 s on 16 vCPUs (AMD EPYC).", "anneals by molecular dynamics, and relaxations with a learned potential, and not DFT (114 atoms): 165 s on one shared H100.", "relaxations with a learned potential, and not DFT (114 atoms): 1 s on one shared H100.", "rev-vdW-DF2 relaxation of a slab in our DFT code, 4 runs (114 atoms): 75 to 258 s each on 16 vCPUs (AMD EPYC, Intel Xeon).", "rev-vdW-DF2 single point on a slab in our DFT code, with a search for lower electronic states, 4 runs (114 to 118 atoms): 117 to 481 s each on 16 vCPUs (AMD EPYC, Intel Xeon).", "a search for a fragment's poses with the learned potential PET-MAD (99 atoms): 795 s on 16 vCPUs (AMD EPYC).", "a search for a step's saddles with the learned potential PET-MAD, 2 runs (100 to 118 atoms): 2,668 to 2,752 s each on 16 vCPUs (AMD EPYC, Intel Xeon).", "a search for a fragment's poses among spectators with the learned potential PET-MAD (117 atoms): 805 s on 16 vCPUs (Intel Xeon).", "rev-vdW-DF2 search for a saddle and its ends in our DFT code, with the learned potential PET-MAD choosing the steps (118 atoms): 2,884 s on 16 vCPUs (AMD EPYC).", "r²SCAN+rVV10 single point on a slab in our DFT code, with a search for lower electronic states, 2 runs (114 to 118 atoms): 134 to 386 s each on 16 vCPUs (AMD EPYC, Intel Xeon).", "optB88-vdW single point on a slab in our DFT code, with a search for lower electronic states (114 atoms): 101 s on 16 vCPUs (Intel Xeon).", "RPBE single point on a slab in our DFT code, with a search for lower electronic states (114 atoms): 136 s on 16 vCPUs (Intel Xeon).", "rev-vdW-DF2 single point on a slab in our DFT code, with a search for lower electronic states (118 atoms): 252 s on 32 vCPUs (AMD EPYC).", "optB88-vdW single point on a slab in our DFT code, with a search for lower electronic states (118 atoms): 265 s on 32 vCPUs (AMD EPYC).", "RPBE single point on a slab in our DFT code, with a search for lower electronic states (118 atoms): 1,096 s on 32 vCPUs (Intel Xeon).", "rev-vdW-DF2 force constants of an adsorbate by finite differences in our DFT code (118 atoms): 1,019 s on 16 vCPUs (AMD EPYC)."]}